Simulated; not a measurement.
{"formula": "Ni(C2H8N2)(C2O4)", "space_group": "C2/m", "property": "altermagnetism and spin splitting", "method": {"name": "r²SCAN+rVV10", "program": "dft", "known_error": "Its classing of a given order agreed with a second analysis for all 137 antiferromagnets in our tests, so it is as sure as the calculated order and structure."}, "notes": ["The remaining notes are on the crystal's structure and ground state.", "Without a U, the gap in r²SCAN+rVV10 of a compound with moments on an open d shell can be several times too narrow.", "r²SCAN+rVV10 can choose the wrong magnetic order, or give one to a crystal that really has none."], "values": {"is_altermagnet": false, "largest_spin_moment_within_a_sphere_μB": 1.64}, "structure": {"cell": {"a": 7.516, "b": 8.234, "c": 5.368, "beta": 109.41}, "sites": [["N", "4i", 0.2968, 0, 0.1369], ["H", "8j", 0.1505, 0.3921, 0.1845], ["H", "8j", 0.1588, 0.4002, 0.746], ["Ni", "2a", 0, 0, 0], ["C", "4h", 0, 0.094, 0.5], ["C", "4i", 0.3931, 0, 0.9384], ["O", "8j", 0.0047, 0.1637, 0.2942]], "relaxed_in": "r²SCAN+rVV10", "starting_structure": "a measured one from the Crystallography Open Database"}, "ground_state": {"method": "r²SCAN+rVV10", "program": "dft", "energy_above_hull_meV_per_atom": 88, "magnetic_order": "antiferromagnetic"}, "notes_on_the_results": {"notes": ["In the calculated order, spins are opposed in all of the Ni–Ni pairs at 5.37 Å and in half at 5.57 Å. The real crystal's pattern can be another.", "It isn't an altermagnet, since a translation takes one spin's atoms to the other's, which makes the two spins' bands the same at every k-point. None of the orders that were searched is one."]}}